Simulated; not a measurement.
{"formula": "Ba4O3", "space_group": "R-3m", "property": "one free layer's structure and bands, and the energy to peel it off the crystal", "method": {"name": "r²SCAN+rVV10", "program": "dft", "known_error": "In our tests its exfoliation energies lay within the wide scatter of measurements for three crystals and 35% under the one measurement for a fourth, and of gapless layers only graphene has been compared, whose work function it put 0.3 eV too low."}, "notes": ["Those differ slightly, which adds to the error of any difference between the runs, and can by itself fail a check.", "The layer's values leave out spin–orbit coupling.", "The layer was relaxed with about 14 Å of vacuum between its images, keeping its symmetry, and wasn't tested for distortions or unstable vibrations. Its cell is converged to about 0.3% by its stress, with any steps made between relaxations in fixed cells.", "The space group and the ground state are the bulk crystal's, as are the sizes of the errors in the later notes, though their warnings about the method hold for the layer too."], "caution": "Some of these results are doubtful; see the notes after them.", "structure": {"free_layer": {"layer_group_in_its_standard_setting": "p-3m1", "cell": {"a": 3.923, "b": 3.923, "gamma": 120.0}, "columns": ["element", "x", "y", "height_Å"], "atoms": [["Ba", 0.0, 0.0, -4.618], ["Ba", 0.6667, 0.3333, -1.522], ["Ba", 0.3333, 0.6667, 1.522], ["Ba", 0.0, 0.0, 4.618], ["O", 0.3333, 0.6667, -3.348], ["O", 0.0, 0.0, 0.0], ["O", 0.6667, 0.3333, 3.348]], "relaxed_in": "r²SCAN+rVV10"}, "bulk_crystal": {"cell": {"a": 3.923, "c": 40.604}, "sites": [["Ba", "6c", 0, 0, 0.1139], ["Ba", "6c", 0, 0, 0.3712], ["O", "3a", 0, 0, 0], ["O", "6c", 0, 0, 0.252]], "relaxed_in": "r²SCAN+rVV10", "starting_structure": "a calculated one from the Alexandria database"}}, "values": {"exfoliation_energy_meV_per_Å2": 68.2, "exfoliation_energy_meV_per_atom": 130, "layer_band_gap_eV": 0.0, "layer_states_at_fermi_level_per_eV_per_atom": 0.39, "layer_work_function_eV": 3.54, "layer_magnetic_order": "none", "layer_thickness_between_outermost_nuclei_Å": 9.24, "layer_strain_when_freed_percent": 0.0, "layer_spacing_in_the_crystal_Å": 13.53, "shortest_contact_between_layers_Å": 4.84}, "ground_state": {"method": "r²SCAN+rVV10", "program": "dft", "energy_above_hull_meV_per_atom": 44, "magnetic_order": "none"}, "notes_on_the_results": {"notes": ["The shortest contact between the crystal's layers is Ba–Ba, which may be partly a chemical bond, unlike those in the van der Waals crystals of our tests."]}, "run_times": {"this_property": ["r²SCAN+rVV10 single point, 4 runs (7 atoms, 980 k-points): 23 to 33 s each on 4 vCPUs, summing to 1.9 min.", "r²SCAN+rVV10 single point, 2 runs (7 atoms, 196 k-points, cell with vacuum): 12 to 16 s each on 4 vCPUs.", "r²SCAN+rVV10 relaxation in a fixed cell, 2 runs (7 atoms, 196 k-points, cell with vacuum): 58 s (4 steps) and 72 s (5 steps) on 4 vCPUs (Intel Xeon 6975P-C).", "r²SCAN+rVV10 single point with band energies (7 atoms, 196 k-points, bands at 121 k-points, cell with vacuum): 12 s on 16 vCPUs (AMD EPYC).", "Together these used 21 vCPU-minutes."]}}